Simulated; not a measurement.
{"formula": "Zr2CSe", "space_group": "R-3m", "property": "relaxed structure and formation energy", "method": {"name": "r²SCAN", "program": "dft", "known_error": "On compounds other than oxides and halides in our tests, it missed measured formation enthalpies by 0.06 eV per atom and volumes by 1.6% on average. Its competing phases and elements may have used any of our builds. Put on one zero, their energies agreed within 0.13 meV per atom in nine of ten, but about one magnetic run in fifty ended in another state."}, "notes": ["A learned potential took the relaxation's first steps, and DFT finished it. No distortion of lower symmetry was looked for, except any that an order of spins or orbitals brings, so the crystal may be unstable against one.", "The hull is built from a list of measured and predicted phases of these elements, in the same method. Most of those were relaxed by a learned potential and then loosely by DFT, which in a few left the potential's cell as it was.", "In our tests the cohesive energies of 22 transition metals missed by 0.4 eV per atom on average, and a compound carries its elements' errors in proportion.", "The states at the Fermi level are averaged over about 0.1 eV.", "The formation energy is relative to ω-Zr (lower in r²SCAN than its usual form), graphite and trigonal Se."], "caution": "Some of these results are doubtful; see the notes after them.", "values": {"formation_energy_eV_per_atom": -1.319, "energy_above_hull_meV_per_atom": 71, "cohesive_energy_eV_per_atom": 6.7, "band_gap_eV": 0.0, "states_at_fermi_level_per_eV_per_atom": 0.26, "unenhanced_sommerfeld_coefficient_mJ_per_K2_per_mol_of_atoms": 0.61, "density_g_per_cm3": 6.8, "volume_Å3_per_atom": 16.68, "magnetic_order": "none", "dimensions_of_bonding": 3, "is_polar": false, "nearest_neighbours_Å": {"Zr–C": 2.34, "Zr–Se": 2.82}, "neighbours": {"Zr": "3 C at 2.34 Å, 3 Se at 2.82 Å and 9 Zr (3 at 3.10 and 6 at 3.50 Å) [ZrC₃Se₃ octahedron, angles 77 to 97°]", "C": "6 Zr at 2.34 Å", "Se": "6 Zr at 2.82 Å"}, "lowest_mixture_of_other_formulas": [{"formula": "ZrC", "space_group": "Fm-3m", "share_of_atoms": 0.5, "formation_energy_eV_per_atom": -1.003, "structure_is_from": "the Materials Project"}, {"formula": "ZrSe", "space_group": "P-6m2", "share_of_atoms": 0.5, "formation_energy_eV_per_atom": -1.554, "structure_is_from": "the Materials Project"}], "energy_above_that_mixture_meV_per_atom": -41}, "measured": ["Measured on Zr2SeC (211 MAX phase, hexagonal, P63/mmc): band gap 0 eV (metallic, no gap)."], "structure": {"cell": {"a": 3.498, "c": 18.897}, "sites": [["Zr", "6c", 0, 0, 0.271], ["C", "3a", 0, 0, 0], ["Se", "3b", 0, 0, 0.5]], "relaxed_in": "r²SCAN", "before_relaxation": {"source": "a calculated one from the Alexandria database", "space_group": "R-3m", "cell": {"a": 3.503, "c": 19.066}, "sites": [["Zr", "6c", 0, 0, 0.2711], ["C", "3a", 0, 0, 0], ["Se", "3b", 0, 0, 0.5]]}}, "notes_on_the_results": {"notes": ["Through its 3 C and 3 Se, Zr shares edges with 12 Zr, and corners with 6 Zr (Zr–C/Se–Zr 180°).", "The crystal lies 71 meV per atom above another structure of this formula, one built by analogy with a form of Zr₂CS, in space group P6_3/mmc. That structure has a formation energy of −1.390 eV per atom and 16.5 Å³ per atom, and is listed with 8 atoms in its primitive cell. On its own mesh of k-points, that structure's gap is zero in r²SCAN.", "No lower state came from starting with parallel spins.", "It has no gap, as the valence and conduction bands overlap, by at least 0.43 eV."]}, "run_times": {"relaxation_and_ground_state": ["The learned potential PET-MAD, first guess at the structure, which DFT may not use (4 atoms): 11 s on 4 vCPUs (AMD EPYC).", "r²SCAN single point, 4 runs (4 atoms): from 7 s (196 k-points, spin-polarised) to 10 s (500 k-points, spin-polarised, light settings) on 4 vCPUs (Intel Xeon), summing to 31 s.", "r²SCAN relaxation (4 atoms, 578 k-points, 6 steps): 10 s on 4 vCPUs (Intel Xeon).", "r²SCAN relaxation (4 atoms, 4,000 k-points, 5 steps): 18 s on 16 vCPUs (Intel Xeon).", "r²SCAN single point with band energies, 3 runs (4 atoms, 864 k-points): from 8 s (bands at 18 k-points) to 10 s (bands at 319 k-points) on 4 vCPUs (Intel Xeon), summing to 27 s.", "r²SCAN single point with band energies (4 atoms, 864 k-points, bands at 1,259 k-points): 16 s on 16 vCPUs (Intel Xeon).", "Together these used 14 vCPU-minutes."]}}